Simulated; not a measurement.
{"formula": "AgSn4Se8", "space_group": "R-3m", "property": "Bader charges", "method": {"name": "r²SCAN+rVV10, with Bader's analysis of the density", "program": "our DFT code", "known_error": "In our tests on over 100 crystals, our DFT code's and VASP's mean charges of an element differed by 0.01 e in the median, and by about 0.3 e at most, in perchlorates, where our DFT code's match a calculation with all the electrons."}, "notes": ["Sites are numbered by element in the order of the structure's list, and are given only where an element's atoms differ by 0.05 e or more.", "A Bader charge is not an oxidation state: in a salt it's usually smaller, and in an alloy it also counts how the atoms share the space.", "Our own script averages the atoms' charges, and gives any maximum of the density on a bond between two like atoms of a non-metal or metalloid to those atoms.", "Electrons between the atoms, as in an electride, count as an atom's unless the density has a maximum there.", "The values leave out spin–orbit coupling."], "values": {"mean_charges_e": {"Ag": 0.4, "Sn": 1.29, "Se": -0.7}, "charges_of_unlike_sites_e": {"Sn1": 1.16, "Sn2": 1.34}, "mean_basin_volumes_Å3": {"Ag": 18.5, "Sn": 17.4, "Se": 31.1}}, "structure": {"cell": {"a": 7.74, "c": 19.505}, "sites": [["Ag", "3a", 0, 0, 0], ["Sn", "3b", 0, 0, 0.5], ["Sn", "9d", 0.5, 0, 0.5], ["Se", "6c", 0, 0, 0.2474], ["Se", "18h", 0.1642, 0.8358, 0.0848]], "relaxed_in": "r²SCAN+rVV10", "starting_structure": "a calculated one from the Alexandria database"}, "ground_state": {"method": "r²SCAN+rVV10", "program": "our DFT code", "energy_above_hull_meV_per_atom": 2, "magnetic_order": "none"}, "run_times": {"this_property": ["Our DFT code, r²SCAN+rVV10 single point with Bader charges (13 atoms, 320 k-points): 11 s on 16 vCPUs (AMD EPYC)."]}}